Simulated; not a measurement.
{"formula": "Ti3Co2Al", "space_group": "P4/mmm", "property": "electric field gradients and quadrupole couplings", "method": {"name": "r²SCAN", "program": "dft", "known_error": "In our tests on 74 crystals, none a known magnet or with a U, 83 quadrupole couplings lay typically 10% from the measured ones, but small ones can be far off, and in four salts with nearly degenerate d orbitals Fe's Mössbauer splittings were mostly 1.6 to 3 times too large."}, "notes": ["The gradients are for atoms at rest. Vzz is the tensor's principal value of largest size. A coupling is the size of eQVzz/h, for the isotope's tabulated quadrupole moment Q (Stone, IAEA, INDC(NDS)-0833, 2021). A site's number counts its element's sites in the structure's order.", "The gradients are those of the magnetic state, whose order, uneven filling of the orbitals or slight distortion can give a site a gradient or an asymmetry that the structure's symmetry forbids. Where it makes a site's atoms differ, the largest is given. An NQR line leaves out the hyperfine field of that order, which would split it.", "The remaining notes are on the crystal's structure and ground state.", "r²SCAN puts the magnetic metals Cr, Fe and Co too low in energy beside many of their compounds, so one that has been made can seem unstable, most of all where that element is among its competing phases.", "r²SCAN can give a metal moments that are too large, or that the real one lacks, and can choose the wrong order."], "caution": "Some of these results are doubtful; see the notes after them.", "values": {"sites": {"Ti1": {"Vzz_1e21_V_per_m2": -0.81, "asymmetry": 0.0, "isotope": "49Ti", "quadrupole_coupling_size_MHz": 4.83, "highest_NQR_line_MHz": 1.03}, "Ti2": {"Vzz_1e21_V_per_m2": 1.78, "asymmetry": 0.0, "isotope": "49Ti", "quadrupole_coupling_size_MHz": 10.6, "highest_NQR_line_MHz": 2.27}, "Co": {"Vzz_1e21_V_per_m2": 0.86, "asymmetry": 0.0, "isotope": "59Co", "quadrupole_coupling_size_MHz": 8.7, "highest_NQR_line_MHz": 1.86}, "Al": {"Vzz_1e21_V_per_m2": -0.7, "asymmetry": 0.0, "Vzz_axis": "along c", "isotope": "27Al", "quadrupole_coupling_size_MHz": 2.48, "highest_NQR_line_MHz": 0.743}}}, "structure": {"cell": {"a": 3.014, "c": 9.426}, "sites": [["Ti", "1a", 0, 0, 0], ["Ti", "2g", 0, 0, 0.313], ["Co", "2h", 0.5, 0.5, 0.1585], ["Al", "1d", 0.5, 0.5, 0.5]], "relaxed_in": "r²SCAN", "starting_structure": "a guess, made by putting other elements into a known structure and scaling its cell"}, "ground_state": {"method": "r²SCAN", "program": "dft", "energy_above_hull_meV_per_atom": 48, "magnetic_order": "ferromagnetic"}, "notes_on_the_results": {"notes": ["By Löwdin's projections, Al's p orbital along the axis of Vzz holds 0.99 electrons, and the two across it 0.84 each on average. These counts move charge from anions to cations, so they compare only between sites with like neighbours, and to about 0.03 electron. In our tests an imbalance of under 0.2 electron followed the gradient poorly.", "At Ti1, Ti2 and Co, a coarser mesh of k-points may change the gradient by up to a quarter, or by 0.04 × 10²¹ V/m² where it is small."]}, "run_times": {"this_property": ["r²SCAN single point with electric field gradients, 2 runs (6 atoms, spin-polarised): 39 s (4,332 k-points) and 46 s (2,250 k-points) on 16 vCPUs (AMD EPYC).", "r²SCAN single point (6 atoms, 1,024 k-points, spin-polarised): 44 s on 4 vCPUs (AMD EPYC).", "Together these used 26 vCPU-minutes."]}}